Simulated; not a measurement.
{"formula": "B4C", "space_group": "R-3m", "property": "the elastic constants, and the bulk, shear and Young's moduli", "method": {"name": "small strains, starting from the crystal as relaxed in BEEF-vdW", "program": "VASP 6.6.1", "run_in": "BEEF-vdW", "as_run": ["VASP strained the relaxed crystal, in BEEF-vdW."], "in_general": "The cell is strained slightly along each independent direction, its atoms are relaxed, and the elastic constants are read from the stresses, in the ground state's own method and magnetic order. The moduli are Hill's means for a dense polycrystal at 0 K. They say how a perfect crystal gives at first, and nothing of when it yields or breaks. Our DFT code, VASP or ABINIT gives the forces and stresses, and our own scripts fit the constants to them. Outside our DFT code they also relax the atoms, and they correct VASP's stress for its cutoff.", "caveats": ["This is the ideal B₁₂(CCC) structure that was first published. Real boron carbide has mostly B₁₁C icosahedra and C–B–C chains, and a model of that is calculated apart."]}, "notes": ["VASP strained the relaxed crystal, in BEEF-vdW."], "structure": {"cell": {"a": 5.647, "c": 12.114}, "sites": [["B", "18h", 0.108, 0.892, 0.386], ["B", "18h", 0.1659, 0.8341, 0.1405], ["C", "3a", 0, 0, 0], ["C", "6c", 0, 0, 0.11]], "relaxed_in": "BEEF-vdW", "starting_structure": "a calculated one from the Materials Project"}, "values": {"bulk_modulus_in_GPa": 225, "shear_modulus_in_GPa": 180, "Young's_modulus_in_GPa": 426}, "notes_on_the_results": {"notes": ["Elastic constants in GPa (atoms relaxed under strains of about 1%, x along a and y in the plane of a and b): C₁₁ = 500, C₁₂ = 108, C₁₃ = 71.1, C₃₃ = 525, C₄₄ = 147, C₁₄ = 16.4.", "A polycrystal, by Hill's mean: bulk modulus 225 GPa, shear modulus 180 GPa, Young's modulus 426 GPa, Poisson's ratio 0.18."]}, "run_times": {"this_calculation": ["The learned potential PET-OMat, finite-difference Hessian to precondition DFT's relaxation, 5 runs (15 atoms): 12 to 13 s each on 4 vCPUs (AMD EPYC), summing to 64 s.", "VASP, BEEF-vdW relaxation in a fixed cell for the elastic constants, 5 runs (15 atoms, 175 k-points): from 38 s (2 steps) to 2.7 min (4 steps) on 32 vCPUs, summing to 6.9 min.", "Together these used 3.7 vCPU-hours."]}}